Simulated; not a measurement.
{"material": "amorphous Al₂O₃ on InGaSb₂", "family": "amorphous insulators on silicon, germanium and other cubic channels", "design": {"channel": "InGaSb2", "host": "Al", "guest": "Al", "share": 0.2, "nitrogen": 0}, "what": "one periodic stack of amorphous Al₂O₃ and InGaSb₂(001), with two interfaces", "formula": "Al80Ga24In24O132Sb40", "method": "A stack is periodic, with two abrupt interfaces on InGaSb₂(001), and has no native oxide, interlayer, hydrogen or fixed charge. Both of the channel's faces end in Ga and In. The insulator has just enough extra anions to take the electrons of the faces' cut bonds. The channel is an unstrained, ordered cell of eight atoms, and not a random alloy. The insulator was melted and quenched between the faces by the learned potential PET-MAD, with every mass set to 25 u, under restraints that keep the channel whole, its back bonds free of anions, the anions apart and the film unpolarised. Then r²SCAN relaxed it for up to about eight steps at one k-point, with the channel's inner planes held, and lined up the two sides by the potentials at their atoms. The insulator's edges are medians over 6 cells of the glass alone, which PET-MAD quenched and r²SCAN relaxed. They are from PBE0 with 1/ε∞ of exact exchange, in one snapshot of PET-MAD's zero-point and 300 K vibrations. The channel's edges are HSE06's at r²SCAN's lattice, with the valence edge raised as spin–orbit coupling raises r²SCAN's. The code is our DFT code, but for the channel's lattice and spin–orbit shift and the glass's ε∞, which are VASP's.", "check_against_measurements": {"summary": "This method failed its check, against internal photoemission from one group on 12 channels and photoemission from seven groups on silicon. Between channels, a change in the insulator's conduction edge over the channel's valence edge was 0.68 eV off (root mean square), where 0.5 was allowed and predicting no change gives 0.70. A change of insulator was 0.69 eV off for electrons, against 0.64, and 0.87 for holes, against 0.92. Without silica, both were about twice as far off as predicting no change. Against internal photoemission, the conduction edges of insulators other than silica lay 0.5 eV too low on silicon, on average, and 0.5 eV too high on germanium. Barriers for holes were 0.7 eV too high on average, and Al₂O₃'s and HfO₂'s on silicon 0.9 to 2.3 eV too high. Nine of the alloy channels weren't compared, SiGe among them. The channel's gap, which the barrier for electrons subtracts, is unchecked, as are the density, the permittivity and the bonds.", "properties": {}}, "caveats": ["The potential feels no long-range field, and it sets where the ions near the interface end up, and so the interface's dipole. Melting eight pairs again in r²SCAN moved their mean barriers by up to 0.7 eV, and the standard errors leave that out.", "A stack has a gap if r²SCAN gives it over 0.3 eV at its one k-point. The others are averaged in, and the mean is unsound if they are the majority.", "By our own rule, a cell is partly crystallised if its cations' strongest Bragg peak is over half a perfect crystal's. Glassy ones have 0.15 to 0.4 of it, and some lie between.", "The hybrid's gaps of these glasses can miss those of real films by about 2 eV either way. Silica's is 9.9 eV against a measured 8.9 (Afanas'ev and Stesmans, 2000)."], "caution": "Some of these results are doubtful; see the notes after them.", "this_stack": {"electron_barrier_ev": 2.59, "hole_barrier_ev": 4.54, "r2scan_gap_at_one_k_point_ev": 1.026}, "mean_of_all_stacks": {"electron_barrier_ev": 3.011, "hole_barrier_ev": 4.119, "percent_with_a_gap": 90.0}, "partly_crystallised": false, "strongest_bragg_peak_of_the_cations": 0.19, "mean_atom_of_the_channel_faces": {"bonds_to_insulator_anions": 2.125, "bonds_to_insulator_cations": 0.5, "bonds_along_the_face": 0.0, "share_with_under_four_bonds": 0.0}, "largest_force_left_ev_angstrom": 0.343, "quench_ps": 13.8, "structure_from_learned_potential": {"lattice_angstrom": [[12.697, 0.0, 0.0], [0.0, 12.697, 0.0], [0.0, 0.0, 33.482]], "sites_fractional": [["Ga", 0.9815, 0.9919, 0.4741], ["In", 0.2323, 0.2506, 0.4832], ["Ga", 0.0547, 0.5506, 0.4594], ["In", 0.2871, 0.7826, 0.4784], ["Ga", 0.4943, 0.9978, 0.4616], ["In", 0.7643, 0.2852, 0.4867], ["Ga", 0.5189, 0.5302, 0.4826], ["In", 0.7676, 0.7807, 0.4582], ["Sb", 0.1246, 0.376, 0.4261], ["Sb", 0.3721, 0.1397, 0.4282], ["Sb", 0.1248, 0.8842, 0.4299], ["Sb", 0.3958, 0.639, 0.4289], ["Sb", 0.6131, 0.3781, 0.4358], ["Sb", 0.88, 0.144, 0.4326], ["Sb", 0.6137, 0.8821, 0.4146], ["Sb", 0.8915, 0.6301, 0.4205], ["Ga", 0.9989, 0.2511, 0.3804], ["In", 0.25, 0.0051, 0.3798], ["Ga", 0.0097, 0.7621, 0.379], ["In", 0.2615, 0.5075, 0.381], ["Ga", 0.4982, 0.2562, 0.382], ["In", 0.7618, 0.0148, 0.3792], ["Ga", 0.5013, 0.7475, 0.3758], ["In", 0.7457, 0.496, 0.3817], ["Sb", 0.1164, 0.125, 0.3318], ["Sb", 0.3836, 0.375, 0.3318], ["Sb", 0.1164, 0.625, 0.3318], ["Sb", 0.3836, 0.875, 0.3318], ["Sb", 0.6164, 0.125, 0.3318], ["Sb", 0.8836, 0.375, 0.3318], ["Sb", 0.6164, 0.625, 0.3318], ["Sb", 0.8836, 0.875, 0.3318], ["Ga", 0.0, 0.0, 0.2844], ["In", 0.25, 0.25, 0.2844], ["Ga", 0.0, 0.5, 0.2844], ["In", 0.25, 0.75, 0.2844], ["Ga", 0.5, 0.0, 0.2844], ["In", 0.75, 0.25, 0.2844], ["Ga", 0.5, 0.5, 0.2844], ["In", 0.75, 0.75, 0.2844], ["Sb", 0.1164, 0.375, 0.237], ["Sb", 0.3836, 0.125, 0.237], ["Sb", 0.1164, 0.875, 0.237], ["Sb", 0.3836, 0.625, 0.237], ["Sb", 0.6164, 0.375, 0.237], ["Sb", 0.8836, 0.125, 0.237], ["Sb", 0.6164, 0.875, 0.237], ["Sb", 0.8836, 0.625, 0.237], ["Ga", 0.0, 0.25, 0.1896], ["In", 0.25, 0.0, 0.1896], ["Ga", 0.0, 0.75, 0.1896], ["In", 0.25, 0.5, 0.1896], ["Ga", 0.5, 0.25, 0.1896], ["In", 0.75, 0.0, 0.1896], ["Ga", 0.5, 0.75, 0.1896], ["In", 0.75, 0.5, 0.1896], ["Sb", 0.1164, 0.125, 0.1422], ["Sb", 0.3836, 0.375, 0.1422], ["Sb", 0.1164, 0.625, 0.1422], ["Sb", 0.3836, 0.875, 0.1422], ["Sb", 0.6164, 0.125, 0.1422], ["Sb", 0.8836, 0.375, 0.1422], ["Sb", 0.6164, 0.625, 0.1422], ["Sb", 0.8836, 0.875, 0.1422], ["Ga", 0.9962, 0.0047, 0.0979], ["In", 0.2453, 0.2559, 0.0938], ["Ga", 0.9889, 0.5107, 0.0935], ["In", 0.2521, 0.7478, 0.0944], ["Ga", 0.5082, 0.9946, 0.0961], ["In", 0.7537, 0.2497, 0.094], ["Ga", 0.4952, 0.5068, 0.0969], ["In", 0.7472, 0.7531, 0.0921], ["Sb", 0.1189, 0.3983, 0.0491], ["Sb", 0.3933, 0.1251, 0.0548], ["Sb", 0.0982, 0.8675, 0.0549], ["Sb", 0.3915, 0.6322, 0.0456], ["Sb", 0.6184, 0.389, 0.0514], ["Sb", 0.8927, 0.1284, 0.0467], ["Sb", 0.6221, 0.8873, 0.0433], ["Sb", 0.8712, 0.6288, 0.0402], ["Ga", 0.0458, 0.2363, 0.0093], ["In", 0.2298, 0.0122, 0.0219], ["Ga", 0.9643, 0.7896, 0.9986], ["In", 0.2756, 0.4876, 0.0002], ["Ga", 0.4803, 0.2776, 0.0128], ["In", 0.7761, 0.998, 0.9949], ["Ga", 0.5066, 0.7584, 0.9961], ["In", 0.6909, 0.5421, 0.9962], ["O", 0.5249, 0.2476, 0.9602], ["O", 0.7236, 0.3625, 0.7687], ["Al", 0.8485, 0.4658, 0.6224], ["O", 0.1983, 0.1055, 0.8968], ["O", 0.438, 0.8233, 0.9559], ["Al", 0.1788, 0.9768, 0.9148], ["Al", 0.5838, 0.8834, 0.7069], ["Al", 0.3305, 0.2048, 0.65], ["O", 0.3018, 0.4038, 0.7221], ["Al", 0.7217, 0.7949, 0.6432], ["O", 0.8817, 0.5199, 0.8961], ["Al", 0.826, 0.8925, 0.5316], ["Al", 0.0591, 0.1002, 0.5606], ["Al", 0.325, 0.6253, 0.8315], ["O", 0.5078, 0.0396, 0.932], ["Al", 0.4144, 0.075, 0.5862], ["O", 0.7036, 0.9335, 0.7231], ["O", 0.4405, 0.5703, 0.7343], ["Al", 0.2454, 0.4274, 0.8152], ["O", 0.2584, 0.5267, 0.9434], ["O", 0.5934, 0.6181, 0.5283], ["O", 0.0654, 0.7546, 0.9642], ["Al", 0.8418, 0.1228, 0.5674], ["O", 0.3349, 0.9625, 0.5656], ["Al", 0.6329, 0.1526, 0.8456], ["O", 0.7176, 0.4346, 0.8666], ["O", 0.046, 0.938, 0.9081], ["O", 0.2338, 0.3042, 0.6611], ["O", 0.366, 0.6634, 0.8843], ["O", 0.9372, 0.3525, 0.6399], ["O", 0.8953, 0.8294, 0.5713], ["O", 0.7269, 0.213, 0.542], ["O", 0.4385, 0.2217, 0.6854], ["Al", 0.5607, 0.5928, 0.8294], ["O", 0.5973, 0.6174, 0.8808], ["Al", 0.3204, 0.7936, 0.8799], ["Al", 0.1504, 0.9596, 0.7253], ["O", 0.1827, 0.7929, 0.5295], ["O", 0.0489, 0.2927, 0.869], ["Al", 0.7545, 0.7184, 0.8099], ["Al", 0.4338, 0.003, 0.8396], ["Al", 0.6106, 0.2837, 0.768], ["O", 0.322, 0.45, 0.609], ["O", 0.0528, 0.0489, 0.749], ["Al", 0.3169, 0.178, 0.887], ["Al", 0.152, 0.0473, 0.6334], ["Al", 0.5931, 0.2089, 0.6814], ["O", 0.7148, 0.4475, 0.6138], ["Al", 0.7358, 0.0755, 0.723], ["Al", 0.9886, 0.3239, 0.5906], ["O", 0.5611, 0.9321, 0.5599], ["O", 0.2902, 0.4982, 0.858], ["Al", 0.0004, 0.1057, 0.7055], ["O", 0.9803, 0.0259, 0.5279], ["Al", 0.4052, 0.5371, 0.6372], ["O", 0.1763, 0.1701, 0.0088], ["Al", 0.8944, 0.503, 0.5296], ["O", 0.1506, 0.823, 0.706], ["Al", 0.4181, 0.3245, 0.9371], ["Al", 0.9221, 0.9054, 0.6148], ["Al", 0.3695, 0.7425, 0.6262], ["O", 0.2761, 0.7618, 0.8294], ["Al", 0.2159, 0.8716, 0.5715], ["O", 0.6722, 0.0935, 0.673], ["O", 0.5669, 0.7569, 0.7323], ["O", 0.7016, 0.732, 0.5985], ["O", 0.1616, 0.6429, 0.475], ["Al", 0.7381, 0.8584, 0.8834], ["Al", 0.2725, 0.7449, 0.6999], ["O", 0.9764, 0.0244, 0.8307], ["Al", 0.3851, 0.2773, 0.7331], ["O", 0.9942, 0.6532, 0.6966], ["O", 0.4812, 0.9736, 0.7121], ["O", 0.4076, 0.9038, 0.8776], ["O", 0.7733, 0.1445, 0.8427], ["O", 0.7649, 0.0114, 0.5473], ["O", 0.1536, 0.1556, 0.8104], ["Al", 0.5334, 0.4741, 0.7164], ["O", 0.2887, 0.9891, 0.7222], ["O", 0.9187, 0.0429, 0.6081], ["O", 0.409, 0.9142, 0.4925], ["O", 0.2175, 0.0217, 0.9611], ["O", 0.849, 0.2979, 0.9183], ["O", 0.8325, 0.6228, 0.5468], ["O", 0.5702, 0.2562, 0.8172], ["Al", 0.6862, 0.6744, 0.735], ["Al", 0.1223, 0.6535, 0.5257], ["O", 0.8351, 0.6333, 0.8367], ["Al", 0.1637, 0.6396, 0.5999], ["O", 0.9366, 0.221, 0.795], ["Al", 0.4652, 0.6355, 0.5492], ["O", 0.165, 0.1643, 0.5314], ["O", 0.7255, 0.831, 0.8338], ["O", 0.0858, 0.0187, 0.6781], ["Al", 0.3034, 0.5333, 0.7385], ["O", 0.5974, 0.8518, 0.6558], ["Al", 0.7052, 0.6855, 0.5495], ["Al", 0.7868, 0.1619, 0.9046], ["Al", 0.1007, 0.5645, 0.6908], ["O", 0.3021, 0.2366, 0.9358], ["Al", 0.8212, 0.8902, 0.748], ["Al", 0.5932, 0.1417, 0.9381], ["O", 0.6383, 0.1757, 0.7368], ["O", 0.4004, 0.7407, 0.5279], ["O", 0.3468, 0.6435, 0.6644], ["O", 0.3419, 0.3216, 0.8103], ["O", 0.4415, 0.6227, 0.6], ["O", 0.8633, 0.0962, 0.6931], ["Al", 0.8854, 0.6604, 0.8865], ["O", 0.3451, 0.1138, 0.8405], ["Al", 0.2883, 0.1902, 0.7953], ["O", 0.2383, 0.757, 0.606], ["Al", 0.0154, 0.7978, 0.6928], ["O", 0.955, 0.2095, 0.5637], ["O", 0.172, 0.9263, 0.7832], ["Al", 0.4593, 0.6956, 0.7575], ["O", 0.834, 0.4269, 0.4947], ["Al", 0.6422, 0.7054, 0.919], ["Al", 0.0737, 0.7971, 0.9159], ["O", 0.3385, 0.7645, 0.7484], ["O", 0.1275, 0.353, 0.5912], ["O", 0.5618, 0.0399, 0.8399], ["Al", 0.3067, 0.4659, 0.553], ["Al", 0.1924, 0.1641, 0.9538], ["O", 0.1351, 0.3679, 0.7963], ["O", 0.6012, 0.0611, 0.4878], ["O", 0.6484, 0.1994, 0.8948], ["O", 0.4518, 0.66, 0.8089], ["O", 0.0179, 0.5523, 0.5133], ["Al", 0.4645, 0.3335, 0.8379], ["O", 0.7264, 0.1091, 0.9523], ["O", 0.5429, 0.1268, 0.568], ["O", 0.7934, 0.9159, 0.6399], ["O", 0.211, 0.8414, 0.9051], ["O", 0.127, 0.1585, 0.6043], ["Al", 0.6279, 0.0414, 0.5366], ["Al", 0.4356, 0.8712, 0.5429], ["O", 0.1446, 0.5457, 0.6397], ["Al", 0.7968, 0.0615, 0.6459], ["O", 0.8163, 0.0304, 0.768], ["O", 0.7588, 0.1551, 0.6094], ["O", 0.1257, 0.961, 0.5925], ["Al", 0.37, 0.9737, 0.6741], ["Al", 0.7545, 0.4215, 0.7175], ["O", 0.999, 0.7284, 0.8832], ["O", 0.6071, 0.6692, 0.9682], ["Al", 0.0621, 0.269, 0.8192], ["Al", 0.4954, 0.9088, 0.9216], ["O", 0.7261, 0.7974, 0.5194], ["Al", 0.2153, 0.2422, 0.5719], ["O", 0.9145, 0.4343, 0.5748], ["Al", 0.9161, 0.6916, 0.5827], ["O", 0.9014, 0.4297, 0.8097], ["O", 0.5073, 0.4704, 0.6627], ["Al", 0.792, 0.4209, 0.9122], ["O", 0.051, 0.6764, 0.5737], ["Al", 0.1769, 0.3161, 0.7129], ["Al", 0.9431, 0.0009, 0.8838], ["O", 0.6828, 0.4678, 0.9392], ["O", 0.5807, 0.2694, 0.6277], ["O", 0.2758, 0.5472, 0.7891], ["Al", 0.539, 0.9058, 0.6124], ["O", 0.7834, 0.7559, 0.7605], ["O", 0.3925, 0.9399, 0.7939], ["O", 0.085, 0.4294, 0.7013], ["O", 0.2505, 0.2276, 0.7424], ["O", 0.652, 0.6328, 0.7929], ["O", 0.9399, 0.8704, 0.725], ["O", 0.4187, 0.5143, 0.5274], ["O", 0.8151, 0.9642, 0.892], ["O", 0.6592, 0.5357, 0.7232], ["O", 0.8641, 0.874, 0.9791], ["O", 0.387, 0.3691, 0.9884], ["O", 0.8767, 0.8915, 0.4825], ["O", 0.461, 0.0115, 0.6313], ["Al", 0.9719, 0.3466, 0.6904], ["O", 0.2765, 0.3381, 0.5369], ["Al", 0.8691, 0.1005, 0.8089], ["O", 0.2156, 0.5726, 0.5571], ["O", 0.463, 0.4564, 0.9175], ["Al", 0.8316, 0.4962, 0.844], ["Al", 0.9839, 0.2502, 0.91], ["Al", 0.5928, 0.4777, 0.8939], ["O", 0.7563, 0.7085, 0.6849], ["O", 0.2808, 0.0726, 0.6533], ["O", 0.5036, 0.3568, 0.7455], ["Al", 0.6183, 0.3971, 0.6423], ["O", 0.4498, 0.8155, 0.5956], ["O", 0.8753, 0.3442, 0.7267], ["O", 0.2085, 0.6174, 0.7159], ["O", 0.052, 0.2362, 0.7023], ["Al", 0.2851, 0.8475, 0.7884], ["O", 0.7773, 0.7299, 0.9075], ["Al", 0.8608, 0.3326, 0.779], ["Al", 0.8675, 0.6272, 0.6747], ["O", 0.5218, 0.4615, 0.8418], ["O", 0.8358, 0.4946, 0.6821], ["Al", 0.3455, 0.5351, 0.9057], ["Al", 0.6456, 0.2098, 0.5869], ["Al", 0.1974, 0.4136, 0.6298], ["O", 0.4101, 0.1542, 0.7659], ["O", 0.341, 0.1954, 0.5964], ["O", 0.8884, 0.6066, 0.6238], ["O", 0.9827, 0.8083, 0.6428], ["O", 0.9244, 0.1265, 0.9034], ["Al", 0.4011, 0.0229, 0.7509], ["O", 0.4235, 0.2756, 0.8832], ["O", 0.614, 0.8409, 0.9089], ["O", 0.0649, 0.2352, 0.9524], ["Al", 0.0907, 0.0346, 0.7989], ["O", 0.6563, 0.3466, 0.6902], ["O", 0.3462, 0.8371, 0.6676]]}, "structure_after_r2scan": {"lattice_angstrom": [[12.697, 0.0, 0.0], [0.0, 12.697, 0.0], [0.0, 0.0, 33.482]], "sites_fractional": [["Ga", 0.9751, 0.9697, 0.4701], ["In", 0.2351, 0.2405, 0.4786], ["Ga", 0.0448, 0.5306, 0.4575], ["In", 0.2735, 0.7534, 0.4778], ["Ga", 0.4838, 0.9739, 0.4625], ["In", 0.7593, 0.2608, 0.4878], ["Ga", 0.5186, 0.51, 0.482], ["In", 0.7591, 0.7631, 0.4566], ["Sb", 0.1233, 0.3645, 0.4236], ["Sb", 0.3753, 0.1271, 0.4283], ["Sb", 0.1234, 0.8686, 0.4291], ["Sb", 0.3989, 0.6263, 0.4286], ["Sb", 0.6132, 0.3627, 0.4357], ["Sb", 0.8801, 0.1317, 0.4323], ["Sb", 0.6089, 0.8697, 0.4144], ["Sb", 0.8887, 0.6208, 0.4191], ["Ga", 0.9945, 0.2441, 0.3793], ["In", 0.245, 0.9992, 0.3801], ["Ga", 0.0054, 0.7556, 0.3778], ["In", 0.259, 0.5034, 0.3809], ["Ga", 0.4952, 0.2504, 0.3811], ["In", 0.7551, 0.0081, 0.3799], ["Ga", 0.4947, 0.7408, 0.3745], ["In", 0.7403, 0.4884, 0.3816], ["Sb", 0.1164, 0.125, 0.3318], ["Sb", 0.3836, 0.375, 0.3318], ["Sb", 0.1164, 0.625, 0.3318], ["Sb", 0.3836, 0.875, 0.3318], ["Sb", 0.6164, 0.125, 0.3318], ["Sb", 0.8836, 0.375, 0.3318], ["Sb", 0.6164, 0.625, 0.3318], ["Sb", 0.8836, 0.875, 0.3318], ["Ga", 0.0, 0.0, 0.2844], ["In", 0.25, 0.25, 0.2844], ["Ga", 0.0, 0.5, 0.2844], ["In", 0.25, 0.75, 0.2844], ["Ga", 0.5, 0.0, 0.2844], ["In", 0.75, 0.25, 0.2844], ["Ga", 0.5, 0.5, 0.2844], ["In", 0.75, 0.75, 0.2844], ["Sb", 0.1164, 0.375, 0.237], ["Sb", 0.3836, 0.125, 0.237], ["Sb", 0.1164, 0.875, 0.237], ["Sb", 0.3836, 0.625, 0.237], ["Sb", 0.6164, 0.375, 0.237], ["Sb", 0.8836, 0.125, 0.237], ["Sb", 0.6164, 0.875, 0.237], ["Sb", 0.8836, 0.625, 0.237], ["Ga", 0.0, 0.25, 0.1896], ["In", 0.25, 0.0, 0.1896], ["Ga", 0.0, 0.75, 0.1896], ["In", 0.25, 0.5, 0.1896], ["Ga", 0.5, 0.25, 0.1896], ["In", 0.75, 0.0, 0.1896], ["Ga", 0.5, 0.75, 0.1896], ["In", 0.75, 0.5, 0.1896], ["Sb", 0.1164, 0.125, 0.1422], ["Sb", 0.3836, 0.375, 0.1422], ["Sb", 0.1164, 0.625, 0.1422], ["Sb", 0.3836, 0.875, 0.1422], ["Sb", 0.6164, 0.125, 0.1422], ["Sb", 0.8836, 0.375, 0.1422], ["Sb", 0.6164, 0.625, 0.1422], ["Sb", 0.8836, 0.875, 0.1422], ["Ga", 0.9979, 0.0019, 0.0974], ["In", 0.2488, 0.2514, 0.094], ["Ga", 0.9907, 0.5069, 0.0927], ["In", 0.2535, 0.7444, 0.0945], ["Ga", 0.509, 0.9926, 0.0973], ["In", 0.7574, 0.247, 0.0939], ["Ga", 0.4968, 0.5049, 0.0962], ["In", 0.7509, 0.7467, 0.0927], ["Sb", 0.118, 0.3876, 0.0478], ["Sb", 0.3932, 0.1153, 0.0538], ["Sb", 0.0945, 0.8579, 0.0548], ["Sb", 0.3886, 0.6249, 0.0439], ["Sb", 0.6176, 0.3819, 0.051], ["Sb", 0.8938, 0.1245, 0.0451], ["Sb", 0.6156, 0.8741, 0.0456], ["Sb", 0.8704, 0.6227, 0.0385], ["Ga", 0.0527, 0.2235, 0.0067], ["In", 0.2279, 0.0012, 0.0229], ["Ga", 0.9623, 0.7846, 0.9972], ["In", 0.2793, 0.4701, 0.0004], ["Ga", 0.4856, 0.2635, 0.0122], ["In", 0.7695, 0.9812, 0.0019], ["Ga", 0.5054, 0.7491, 0.9952], ["In", 0.6882, 0.5338, 0.9961], ["O", 0.5277, 0.2268, 0.9591], ["O", 0.7137, 0.3244, 0.7671], ["Al", 0.8429, 0.4281, 0.6217], ["O", 0.2201, 0.0665, 0.8978], ["O", 0.4389, 0.8229, 0.9566], ["Al", 0.1727, 0.9467, 0.9154], ["Al", 0.5771, 0.8442, 0.7051], ["Al", 0.3248, 0.1621, 0.6479], ["O", 0.2972, 0.3657, 0.7185], ["Al", 0.7251, 0.7641, 0.6427], ["O", 0.8742, 0.4904, 0.8965], ["Al", 0.8288, 0.8648, 0.5303], ["Al", 0.0509, 0.0908, 0.5497], ["Al", 0.3183, 0.5906, 0.8301], ["O", 0.4732, 0.034, 0.9176], ["Al", 0.4095, 0.0341, 0.5855], ["O", 0.6979, 0.891, 0.7214], ["O", 0.4355, 0.5304, 0.7338], ["Al", 0.2433, 0.3911, 0.8163], ["O", 0.2513, 0.4983, 0.9431], ["O", 0.5907, 0.5947, 0.5277], ["O", 0.0548, 0.7382, 0.9615], ["Al", 0.8351, 0.0925, 0.5676], ["O", 0.3208, 0.9212, 0.5674], ["Al", 0.6388, 0.116, 0.8398], ["O", 0.7099, 0.4003, 0.8698], ["O", 0.04, 0.9126, 0.9034], ["O", 0.2273, 0.2596, 0.6593], ["O", 0.3587, 0.6347, 0.8834], ["O", 0.9342, 0.316, 0.6389], ["O", 0.9017, 0.8011, 0.5684], ["O", 0.7237, 0.1861, 0.5424], ["O", 0.4312, 0.1778, 0.6836], ["Al", 0.5543, 0.5586, 0.8282], ["O", 0.5901, 0.59, 0.8795], ["Al", 0.3113, 0.7631, 0.8768], ["Al", 0.1423, 0.9195, 0.7226], ["O", 0.1731, 0.7571, 0.5303], ["O", 0.032, 0.2476, 0.8663], ["Al", 0.7483, 0.6788, 0.8072], ["Al", 0.438, 0.9679, 0.8349], ["Al", 0.6043, 0.2414, 0.7664], ["O", 0.3194, 0.4101, 0.6081], ["O", 0.0489, 0.0102, 0.7472], ["Al", 0.3528, 0.1223, 0.893], ["Al", 0.1424, 0.0049, 0.6298], ["Al", 0.5897, 0.1667, 0.68], ["O", 0.7109, 0.4037, 0.6123], ["Al", 0.7311, 0.0333, 0.7208], ["Al", 0.9847, 0.2942, 0.5895], ["O", 0.5513, 0.8947, 0.5583], ["O", 0.2836, 0.4679, 0.8581], ["Al", 0.9944, 0.0684, 0.7043], ["O", 0.98, 0.9969, 0.5246], ["Al", 0.4018, 0.4965, 0.6372], ["O", 0.1817, 0.1575, 0.0063], ["Al", 0.8891, 0.478, 0.53], ["O", 0.1442, 0.783, 0.7019], ["Al", 0.416, 0.2996, 0.937], ["Al", 0.9411, 0.8749, 0.6115], ["Al", 0.3662, 0.7005, 0.6254], ["O", 0.2681, 0.7265, 0.8271], ["Al", 0.2033, 0.8259, 0.5744], ["O", 0.6682, 0.0514, 0.6712], ["O", 0.5607, 0.7168, 0.7299], ["O", 0.6997, 0.7066, 0.5973], ["O", 0.1562, 0.6157, 0.4744], ["Al", 0.7285, 0.8333, 0.8772], ["Al", 0.2672, 0.7045, 0.6982], ["O", 0.9719, 0.9947, 0.8286], ["Al", 0.3793, 0.2373, 0.7308], ["O", 0.9898, 0.6101, 0.6949], ["O", 0.4737, 0.934, 0.7098], ["O", 0.4024, 0.8698, 0.8729], ["O", 0.7639, 0.134, 0.8196], ["O", 0.7608, 0.9807, 0.5462], ["O", 0.1555, 0.1156, 0.8101], ["Al", 0.528, 0.435, 0.7159], ["O", 0.2808, 0.9514, 0.719], ["O", 0.915, 0.0128, 0.6064], ["O", 0.3981, 0.8894, 0.493], ["O", 0.1898, 0.9941, 0.9633], ["O", 0.8421, 0.2712, 0.9246], ["O", 0.8319, 0.5971, 0.5483], ["O", 0.5624, 0.2179, 0.8156], ["Al", 0.6802, 0.6347, 0.7322], ["Al", 0.1168, 0.6182, 0.5257], ["O", 0.8274, 0.5941, 0.8351], ["Al", 0.1596, 0.5939, 0.5994], ["O", 0.9452, 0.1812, 0.7889], ["Al", 0.462, 0.6078, 0.5492], ["O", 0.1559, 0.1516, 0.5229], ["O", 0.7197, 0.7943, 0.8289], ["O", 0.0781, 0.9829, 0.6758], ["Al", 0.2983, 0.4929, 0.7374], ["O", 0.5969, 0.8151, 0.6542], ["Al", 0.706, 0.6598, 0.5486], ["Al", 0.7806, 0.1372, 0.9171], ["Al", 0.0964, 0.5218, 0.6901], ["O", 0.3111, 0.2023, 0.9365], ["Al", 0.8179, 0.8466, 0.7443], ["Al", 0.5784, 0.1201, 0.9323], ["O", 0.6328, 0.1334, 0.7351], ["O", 0.3915, 0.7075, 0.5261], ["O", 0.3445, 0.6028, 0.6642], ["O", 0.3408, 0.2869, 0.8125], ["O", 0.4353, 0.5814, 0.5991], ["O", 0.8585, 0.0604, 0.6914], ["Al", 0.8761, 0.6301, 0.8843], ["O", 0.3574, 0.0813, 0.8404], ["Al", 0.2907, 0.1547, 0.7975], ["O", 0.2348, 0.7099, 0.6059], ["Al", 0.0096, 0.7525, 0.6889], ["O", 0.9469, 0.1832, 0.5611], ["O", 0.1668, 0.8871, 0.7806], ["Al", 0.454, 0.6566, 0.7559], ["O", 0.8226, 0.4053, 0.4954], ["Al", 0.6335, 0.6849, 0.916], ["Al", 0.0639, 0.7714, 0.9124], ["O", 0.3334, 0.7263, 0.7465], ["O", 0.1256, 0.3081, 0.59], ["O", 0.5685, 0.9998, 0.8372], ["Al", 0.3098, 0.4336, 0.5522], ["Al", 0.1936, 0.1371, 0.9512], ["O", 0.1334, 0.3318, 0.7982], ["O", 0.5956, 0.0303, 0.488], ["O", 0.6601, 0.1551, 0.8905], ["O", 0.4451, 0.6245, 0.8076], ["O", 0.0116, 0.5231, 0.5114], ["Al", 0.465, 0.2974, 0.8387], ["O", 0.7019, 0.0788, 0.9557], ["O", 0.5393, 0.088, 0.5677], ["O", 0.8007, 0.8807, 0.6388], ["O", 0.2041, 0.8117, 0.9035], ["O", 0.1311, 0.1037, 0.5935], ["Al", 0.6222, 0.0023, 0.5361], ["Al", 0.4237, 0.8366, 0.542], ["O", 0.1413, 0.5001, 0.639], ["Al", 0.7957, 0.0231, 0.6439], ["O", 0.8189, 0.9835, 0.7634], ["O", 0.7525, 0.1199, 0.6092], ["O", 0.1047, 0.894, 0.6011], ["Al", 0.363, 0.933, 0.6716], ["Al", 0.7493, 0.3793, 0.7171], ["O", 0.9904, 0.6979, 0.8806], ["O", 0.6014, 0.6572, 0.9663], ["Al", 0.0604, 0.2286, 0.8172], ["Al", 0.4858, 0.8913, 0.9159], ["O", 0.7274, 0.7708, 0.5181], ["Al", 0.2175, 0.2053, 0.5673], ["O", 0.9126, 0.4037, 0.574], ["Al", 0.9161, 0.6651, 0.5869], ["O", 0.8867, 0.3809, 0.8121], ["O", 0.5043, 0.4307, 0.6622], ["Al", 0.7845, 0.3955, 0.9155], ["O", 0.0475, 0.6347, 0.5744], ["Al", 0.1717, 0.2757, 0.7114], ["Al", 0.934, 0.9764, 0.8812], ["O", 0.6757, 0.4495, 0.9407], ["O", 0.5732, 0.23, 0.627], ["O", 0.2728, 0.5083, 0.7881], ["Al", 0.536, 0.8632, 0.6108], ["O", 0.7807, 0.7121, 0.7577], ["O", 0.3875, 0.9044, 0.7908], ["O", 0.0789, 0.3886, 0.7018], ["O", 0.2458, 0.1935, 0.7431], ["O", 0.6443, 0.5952, 0.7911], ["O", 0.9357, 0.8269, 0.7206], ["O", 0.4189, 0.4858, 0.5257], ["O", 0.8046, 0.9407, 0.8837], ["O", 0.6542, 0.4959, 0.7217], ["O", 0.8649, 0.8726, 0.9773], ["O", 0.3876, 0.3488, 0.9876], ["O", 0.8705, 0.8714, 0.4797], ["O", 0.4559, 0.9685, 0.6296], ["Al", 0.9643, 0.3079, 0.6906], ["O", 0.2821, 0.3062, 0.5355], ["Al", 0.8698, 0.0644, 0.8012], ["O", 0.2114, 0.5326, 0.5555], ["O", 0.4558, 0.4309, 0.9168], ["Al", 0.8229, 0.4573, 0.8447], ["Al", 0.9758, 0.2202, 0.9101], ["Al", 0.5862, 0.4514, 0.8946], ["O", 0.7513, 0.6696, 0.6831], ["O", 0.2731, 0.0302, 0.6492], ["O", 0.4977, 0.3155, 0.7432], ["Al", 0.6144, 0.3563, 0.6417], ["O", 0.4464, 0.7725, 0.594], ["O", 0.8687, 0.3029, 0.7276], ["O", 0.2033, 0.5779, 0.7148], ["O", 0.0469, 0.1974, 0.7002], ["Al", 0.2809, 0.8107, 0.7858], ["O", 0.7684, 0.7062, 0.9035], ["Al", 0.8472, 0.2834, 0.7807], ["Al", 0.8613, 0.5859, 0.674], ["O", 0.5185, 0.4281, 0.8419], ["O", 0.8312, 0.4528, 0.6817], ["Al", 0.3377, 0.5076, 0.9052], ["Al", 0.6401, 0.1741, 0.5861], ["Al", 0.1959, 0.3701, 0.6284], ["O", 0.4051, 0.1161, 0.7642], ["O", 0.3378, 0.1565, 0.594], ["O", 0.8806, 0.5665, 0.6233], ["O", 0.9668, 0.7555, 0.6388], ["O", 0.9102, 0.0969, 0.9062], ["Al", 0.3929, 0.9867, 0.7476], ["O", 0.4406, 0.2397, 0.8856], ["O", 0.6053, 0.8216, 0.9044], ["O", 0.0661, 0.2099, 0.9495], ["Al", 0.0892, 0.9979, 0.7971], ["O", 0.654, 0.3038, 0.6887], ["O", 0.3412, 0.7961, 0.6658]]}, "definitions": "The barrier for holes is the channel's valence edge less the insulator's, and that for electrons is the insulator's conduction edge less the channel's. By our own rule, the glass's valence edge passes over one filled level for every 20 anions, which in oxides usually puts it 0.2 to 0.7 eV under the highest, and with nitrogen can put it further. Its conduction edge passes over up to as many empty levels that are spread over fewer than ten atoms.", "notes_on_the_results": {"caveats": ["The channel has next to no gap in this calculation, and any that the real one has would lower the barrier for electrons."]}, "run_times": ["r²SCAN and HSE06 on the channel's crystal in our DFT code (8 atoms): 296 s on 16 vCPUs (Intel Xeon).", "melt, quench and vibrations of the glass with PET-MAD, 6 runs (125 atoms): 1,840 to 2,189 s each on 4 vCPUs (Intel Xeon).", "r²SCAN relaxation of the glass in our DFT code, 6 runs (125 atoms): 111 to 282 s each on 16 vCPUs (AMD EPYC, Intel Xeon).", "levels of the glass in our DFT code, once with HSE06 and twice with dielectric-dependent PBE0, 6 runs (125 atoms): 141 to 354 s each on 16 vCPUs (AMD EPYC, Intel Xeon).", "melt and quench of the insulator on the channel with PET-MAD, 10 runs (300 atoms): 671 to 3,000 s each on 16 vCPUs (AMD EPYC, Intel Xeon).", "r²SCAN relaxation of the stack in our DFT code, 10 runs (300 atoms): 267 to 737 s each on 16 vCPUs (AMD EPYC, Intel Xeon)."]}